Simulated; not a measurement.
{"formula": "PrGeBO5", "space_group": "P3_1", "property": "relaxed structure and formation energy", "method": {"name": "r²SCAN", "program": "our DFT code", "known_error": "On compounds of trivalent lanthanides with 4f in the core in our tests, it missed measured volumes by 1.5% and five formation enthalpies by 0.1 eV per atom on average. Its competing phases and elements may have used any of our builds. Put on one zero, their energies agreed within 0.13 meV per atom in nine of ten, but about one magnetic run in fifty ended in another state."}, "notes": ["A learned potential took the relaxation's first steps, and DFT finished it. No distortion of lower symmetry was looked for, except any that an order of spins or orbitals brings, so the crystal may be unstable against one.", "The hull is built from a list of measured and predicted phases of these elements, in the same method. Most of those were relaxed by a learned potential and then loosely by DFT, which in a few left the potential's cell as it was.", "A label such as Pr1 counts that element's sites, in the structure's order.", "The relaxed crystal is itself among the listed phases, one from the Materials Project.", "Pr is calculated as trivalent, with its 4f electrons held in the core, so their moment and levels are left out. Its PAW file is pslibrary's, regenerated with an added f projector that was set by agreement with VASP.", "Holding 4f in the core leaves false steps in formation energy from one lanthanide to the next. In our tests against measurement, and relative to La₂O₃, the sesquioxides in plain r²SCAN are bound too weakly by 0.4 eV for each Pr, 0.25 for Nd and 0.1 for Sm, and too strongly by up to 0.1 for Tb to Er and 0.2 for Tm. Gd's and Lu's, with 4f in the valence, are 0.15 and 0.2 too weak on that scale. The steps are smaller in alloys. The energy above the hull mostly cancels these steps. A frozen 4f shell overstates the lanthanides' contraction. In our r²SCAN tests against measured cells, insulators' volumes were typically 2% too large with Pr or Nd and 1 to 2% too small with Dy to Tm, against 0.5% too large with Y, La or Lu. Pr's filled 4f level can really lie above the anions' bands, and narrow the gap greatly. Pr₂O₃'s measured optical gap is 3.9 eV (quoted by Boust et al., arXiv:2110.00400), while in our test HSE06 gave 5.3 with Pr's 4f shell frozen.", "The gap in r²SCAN is usually too narrow, unless a real 4f level lies inside it."], "values": {"formation_energy_eV_per_atom": -2.735, "energy_above_hull_meV_per_atom": 0, "band_gap_eV": 4.84, "gap_is_direct": true, "least_direct_gap_eV": 4.84, "density_g_per_cm3": 5.28, "volume_Å3_per_atom": 11.97, "magnetic_order_without_4f_moments": "none", "dimensions_of_bonding": 3, "is_polar": true, "nearest_neighbours_Å": {"B–O": 1.45, "Ge–O": 1.72, "Pr–O": 2.4}, "neighbours": {"Pr1, Pr2 and Pr3": "9 O at 2.40 to 2.74 Å", "Ge1, Ge2 and Ge3": "4 O at 1.72 to 1.78 Å [GeO₄ tetrahedron, angles 97 to 122°]", "B1, B2 and B3": "4 O at 1.45 to 1.51 Å", "O1, O8 and O15": "2 B at 1.45 to 1.46 Å (129° apart) and 1 Pr at 2.60 Å", "O2, O3, O6, O7, O13 and O14": "1 B at 1.50 to 1.51 Å, 1 Ge at 1.78 Å (B–O–Ge 121 to 123°) and 2 Pr at 2.58 to 2.74 Å", "O4, O5, O9, O10, O11 and O12": "1 Ge at 1.72 Å and 2 Pr at 2.40 to 2.53 Å"}, "shortest_distances_of_other_pairs_Å": {"Pr–Ge": 3.38}, "lowest_mixture_of_other_formulas": [{"formula": "PrBO3", "space_group": "Pnma", "share_of_atoms": 0.625, "formation_energy_eV_per_atom": -3.277, "structure_is_from": "the Materials Project"}, {"formula": "GeO2", "space_group": "P4_2/mnm", "share_of_atoms": 0.375, "formation_energy_eV_per_atom": -1.818, "structure_is_from": "the Materials Project"}], "energy_above_that_mixture_meV_per_atom": -5}, "structure": {"cell": {"a": 12.109, "c": 6.788}, "sites": [["Pr", "3a", 0.0564, 0.5278, 0], ["Pr", "3a", 0.138, 0.8616, 0.3368], ["Pr", "3a", 0.39, 0.1962, 0.9975], ["Ge", "3a", 0.0545, 0.5256, 0.4991], ["Ge", "3a", 0.1388, 0.2791, 0.1716], ["Ge", "3a", 0.3874, 0.1928, 0.4976], ["B", "3a", 0.0723, 0.044, 0.9727], ["B", "3a", 0.2891, 0.5939, 0.7019], ["B", "3a", 0.622, 0.3613, 0.2953], ["O", "3a", 0.0066, 0.9696, 0.4366], ["O", "3a", 0.0109, 0.8298, 0.6801], ["O", "3a", 0.0172, 0.1702, 0.3331], ["O", "3a", 0.0939, 0.3502, 0.9937], ["O", "3a", 0.1151, 0.7495, 0.0149], ["O", "3a", 0.1521, 0.4959, 0.6614], ["O", "3a", 0.1631, 0.6487, 0.3392], ["O", "3a", 0.2959, 0.6336, 0.9062], ["O", "3a", 0.3073, 0.2266, 0.6743], ["O", "3a", 0.3094, 0.0789, 0.3192], ["O", "3a", 0.4324, 0.4127, 0.0086], ["O", "3a", 0.4436, 0.0298, 0.9877], ["O", "3a", 0.4849, 0.3208, 0.3364], ["O", "3a", 0.4967, 0.1787, 0.6564], ["O", "3a", 0.6295, 0.3277, 0.0918]], "relaxed_in": "r²SCAN", "before_relaxation": {"source": "a calculated one from the Materials Project", "space_group": "P3_1", "cell": {"a": 12.066, "c": 6.782}, "sites": [["Pr", "3a", 0.0562, 0.5276, 0], ["Pr", "3a", 0.1381, 0.8615, 0.336], ["Pr", "3a", 0.39, 0.1961, 0.9975], ["Ge", "3a", 0.0537, 0.5251, 0.4992], ["Ge", "3a", 0.1395, 0.2799, 0.1707], ["Ge", "3a", 0.3865, 0.1923, 0.4977], ["B", "3a", 0.0724, 0.0439, 0.9724], ["B", "3a", 0.2891, 0.5938, 0.7018], ["B", "3a", 0.622, 0.3615, 0.2962], ["O", "3a", 0.0068, 0.9698, 0.4366], ["O", "3a", 0.0105, 0.8292, 0.6797], ["O", "3a", 0.0175, 0.1707, 0.3327], ["O", "3a", 0.0939, 0.3504, 0.9918], ["O", "3a", 0.1153, 0.7488, 0.0154], ["O", "3a", 0.1518, 0.4956, 0.6616], ["O", "3a", 0.1626, 0.6488, 0.3393], ["O", "3a", 0.296, 0.6338, 0.906], ["O", "3a", 0.3064, 0.2263, 0.6755], ["O", "3a", 0.3088, 0.0786, 0.3175], ["O", "3a", 0.4331, 0.4124, 0.01], ["O", "3a", 0.4432, 0.03, 0.9866], ["O", "3a", 0.4847, 0.321, 0.3371], ["O", "3a", 0.4961, 0.178, 0.6565], ["O", "3a", 0.6297, 0.3272, 0.0932]]}}, "notes_on_the_results": {"notes": ["Through its 9 O, each Pr shares edges with 4 Pr, 2 Ge and 2 B, and corners with 4 Ge and 2 B. Through its 4 O, each Ge shares edges with 2 Pr, and corners with 4 Pr and 2 B. Through its 4 O, each B shares edges with 2 Pr, and corners with 2 Pr, 2 Ge and 2 B (B–O–B 129°).", "The formation energy is relative to double hcp Pr, diamond Ge, α-rhombohedral B and O₂ molecules.", "No moments survive from a start with parallel spins.", "The band gap is direct, at Γ."]}, "run_times": {"relaxation_and_ground_state": ["The learned potential PET-OMat, first guess at the structure, which DFT may not use (72 atoms): 20 s on 4 vCPUs (AMD EPYC).", "Our DFT code, r²SCAN single point, 2 runs (72 atoms): 35 s (16 k-points, spin-polarised) and 64 s (45 k-points) on 16 vCPUs (Intel Xeon).", "Our DFT code, r²SCAN relaxation (72 atoms, 16 k-points, 6 steps): 70 s on 16 vCPUs (Intel Xeon).", "Our DFT code, r²SCAN single point with band energies, 2 runs (72 atoms, 16 k-points): 18 s (bands at 3 k-points) and 46 s (bands at 16 k-points) on 16 vCPUs (Intel Xeon).", "Together these used 63 vCPU-minutes."]}}